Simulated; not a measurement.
{"formula": "Ba2SrAu6", "space_group": "P6/mmm", "property": "relaxed structure and formation energy", "method": {"name": "r²SCAN", "program": "our DFT code", "known_error": "On alloys and other crystals with few anions or none in our tests, it missed measured formation enthalpies by 0.05 eV per atom and volumes by 1.5% on average. Its competing phases and elements may have used any of our builds. Put on one zero, their energies agreed within 0.13 meV per atom in nine of ten, but about one magnetic run in fifty ended in another state."}, "notes": ["A learned potential took the relaxation's first steps, and DFT finished it. No distortion of lower symmetry was looked for, except any that an order of spins or orbitals brings, so the crystal may be unstable against one.", "The values with spin–orbit coupling rest on a further run, with no atom moved. All the others leave it out. In our tests on six compounds, our DFT code and VASP differed by 0.01 eV per atom on average in the coupling's effect on the formation energy.", "The hull is built from a list of measured and predicted phases of these elements, in the same method. Most of those were relaxed by a learned potential and then loosely by DFT, which in a few left the potential's cell as it was.", "In our tests the cohesive energies of 22 transition metals missed by 0.4 eV per atom on average, and a compound carries its elements' errors in proportion.", "The states at the Fermi level are averaged over about 0.1 eV.", "The formation energy is relative to bcc Ba, fcc Sr (ferromagnetic in r²SCAN, unlike the real metal; the moments lower that metal by about 8 meV per Sr atom) and fcc Au.", "Our list of phases has no other structure of this formula, so none was compared."], "values": {"formation_energy_eV_per_atom": -0.8, "energy_above_hull_meV_per_atom": 9, "cohesive_energy_eV_per_atom": 3.73, "band_gap_eV": 0.0, "states_at_fermi_level_per_eV_per_atom": 0.3, "unenhanced_sommerfeld_coefficient_mJ_per_K2_per_mol_of_atoms": 0.71, "density_g_per_cm3": 10.37, "volume_Å3_per_atom": 27.47, "magnetic_order": "none", "formation_energy_with_spin_orbit_eV_per_atom": -0.784, "band_gap_with_spin_orbit_eV": 0.0, "states_at_fermi_level_with_spin_orbit_per_eV_per_atom": 0.32, "dimensions_of_bonding": 3, "is_polar": false, "nearest_neighbours_Å": {"Au–Au": 2.76, "Sr–Au": 3.44, "Ba–Au": 3.46}, "neighbours": {"Ba": "12 Au at 3.46 Å and 2 Ba at 4.12 Å", "Sr": "12 Au at 3.44 Å", "Au": "3 Au (2 at 2.76 and 1 at 2.81 Å), 2 Sr at 3.44 Å and 4 Ba at 3.46 Å"}, "lowest_mixture_of_other_formulas": [{"formula": "BaAu2", "space_group": "P6/mmm", "share_of_atoms": 0.667, "formation_energy_eV_per_atom": -0.816, "structure_is_from": "the Materials Project"}, {"formula": "SrAu2", "space_group": "Imma", "share_of_atoms": 0.333, "formation_energy_eV_per_atom": -0.793, "structure_is_from": "the Materials Project"}], "energy_above_that_mixture_meV_per_atom": 9}, "structure": {"cell": {"a": 8.326, "c": 4.118}, "sites": [["Ba", "2c", "1/3", "2/3", 0], ["Sr", "1a", 0, 0, 0], ["Au", "6k", 0.3311, 0, 0.5]], "relaxed_in": "r²SCAN", "before_relaxation": {"source": "a calculated one from the Alexandria database", "space_group": "P6/mmm", "cell": {"a": 8.459, "c": 4.098}, "sites": [["Ba", "2c", "1/3", "2/3", 0], ["Sr", "1a", 0, 0, 0], ["Au", "6k", 0.3308, 0, 0.5]]}}, "notes_on_the_results": {"notes": ["The relaxed crystal is itself among the listed phases, one from Alexandria.", "No lower state came from starting with parallel spins."]}, "run_times": {"relaxation_and_ground_state": ["The learned potential PET-MAD, first guess at the structure, which DFT may not use (9 atoms): 9 s on 4 vCPUs (AMD EPYC).", "Our DFT code, r²SCAN single point, 5 runs (9 atoms): from 12 s (225 k-points, light settings) to 23 s (432 k-points) on 4 vCPUs (AMD EPYC), summing to 82 s.", "Our DFT code, r²SCAN relaxation (9 atoms, 225 k-points, 5 steps): 10 s on 16 vCPUs (AMD EPYC).", "Our DFT code, r²SCAN single point with band energies (9 atoms, 250 k-points, bands at 98 k-points): 13 s on 16 vCPUs (AMD EPYC).", "Our DFT code, r²SCAN single point with density of states (9 atoms, 112 k-points, 896-point k-mesh for the density of states): 22 s on 4 vCPUs (AMD EPYC).", "Our DFT code, r²SCAN+SOC single point with density of states (9 atoms, 112 k-points, 896-point k-mesh for the density of states): 21 s on 16 vCPUs (AMD EPYC).", "Together these used 19 vCPU-minutes."]}}